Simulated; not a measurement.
{"formula": "MnAs3O9", "space_group": "C222_1", "property": "Bader charges", "method": {"name": "r²SCAN+U (U = 1.7 eV on Mn), with Bader's analysis of the density", "program": "our DFT code", "known_error": "In our tests on over 100 crystals, our DFT code's and VASP's mean charges of an element differed by 0.01 e in the median, and by about 0.3 e at most, in perchlorates, where our DFT code's match a calculation with all the electrons."}, "notes": ["Sites are numbered by element in the order of the structure's list, and are given only where an element's atoms differ by 0.05 e or more.", "A Bader charge is not an oxidation state: in a salt it's usually smaller, and in an alloy it also counts how the atoms share the space.", "Our own script averages the atoms' charges, and gives any maximum of the density on a bond between two like atoms of a non-metal or metalloid to those atoms.", "The remaining notes are on the crystal's structure and ground state.", "In our tests on oxides, the gap in r²SCAN with a U missed measured ones by 0.5 eV on average, and was about as often too wide as too narrow.", "r²SCAN+U can choose the wrong magnetic order, or give one to a crystal that really has none."], "values": {"mean_charges_e": {"Mn": 1.98, "As": 2.85, "O": -1.17}, "charges_of_unlike_sites_e": {"As1": 2.78, "As2": 2.88, "O1": -1.22, "O2": -1.15, "O3": -1.2, "O4": -1.16, "O5": -1.14}, "mean_basin_volumes_Å3": {"Mn": 8.4, "As": 7.8, "O": 14.4}}, "structure": {"cell": {"a": 9.112, "b": 9.734, "c": 7.299}, "sites": [["Mn", "4a", 0.1833, 0, 0], ["As", "4a", 0.7452, 0, 0], ["As", "8c", 0.0162, 0.2967, 0.4642], ["O", "4b", 0, 0.3713, 0.25], ["O", "8c", 0.0205, 0.1306, 0.046], ["O", "8c", 0.1173, 0.3768, 0.9125], ["O", "8c", 0.1807, 0.3468, 0.5376], ["O", "8c", 0.1894, 0.0523, 0.6974]], "relaxed_in": "r²SCAN+U (U = 1.7 eV on Mn)", "starting_structure": "a calculated one from the Alexandria database"}, "ground_state": {"method": "r²SCAN+U", "program": "our DFT code", "energy_above_hull_meV_per_atom": 121, "magnetic_order": "antiferromagnetic"}, "run_times": {"this_property": ["Our DFT code, r²SCAN+U single point with Bader charges (52 atoms, 64 k-points, spin-polarised): 2.1 min on 16 vCPUs (AMD EPYC)."]}}